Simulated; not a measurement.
{"formula": "Ba2LaCu2TaO8", "space_group": "P4/mmm", "property": "band gap and magnetic moments under pressure", "method": {"name": "r²SCAN, from cells of slightly less and more volume with the shape and atoms relaxed, at 0 K", "program": "dft", "known_error": "In our tests of r²SCAN on nine mostly stiff crystals without moments, the gap's dE/d ln V was on average 1.0 eV from the measured one and its dE/dP 7 meV per GPa, though a soft crystal's error per GPa can be many times that, and those tests say nothing of a magnet's slopes."}, "notes": ["The slopes leave out spin–orbit coupling, which can change them.", "The remaining notes are on the crystal's structure and ground state.", "r²SCAN can choose the wrong magnetic order, or give one to a crystal that really has none."], "caution": "Some of these results are doubtful; see the notes after them.", "structure": {"cell": {"a": 3.971, "c": 12.07}, "sites": [["Ba", "2g", 0, 0, 0.3055], ["La", "1a", 0, 0, 0], ["Cu", "2h", 0.5, 0.5, 0.1447], ["Ta", "1d", 0.5, 0.5, 0.5], ["O", "2e", 0, 0.5, 0.5], ["O", "2h", 0.5, 0.5, 0.3373], ["O", "4i", 0, 0.5, 0.1303]], "relaxed_in": "r²SCAN", "starting_structure": "a calculated one from the Materials Project"}, "values": {"gap_slope_with_pressure_meV_per_GPa": 6.3, "gap_slope_with_log_volume_eV": -0.84, "least_direct_gap_slope_with_log_volume_eV": 0.48, "log_moment_slope_with_log_volume": 0.11, "hydrostatic_bulk_modulus_GPa": 132}, "ground_state": {"method": "r²SCAN", "program": "dft", "energy_above_hull_meV_per_atom": 0, "band_gap_eV": 0.48, "band_gap_with_spin_orbit_eV": 0.46, "magnetic_order": "antiferromagnetic"}, "notes_on_the_results": {"notes": ["With 2% less and more volume (steps of 0.02 in ln V), and the shape and atoms relaxed, in the same magnetic order, the pressure changes by +2.78 and −2.49 GPa, which is a bulk modulus of 132 GPa. Each 1% of volume changes a by 0.20% and c by 0.60%.", "The r²SCAN gap changes by +17 meV when squeezed and by −16 meV when stretched, so dE/d ln V is −0.84 eV and dE/dP is 6.3 meV per GPa.", "The least direct gap changes by −9 meV when squeezed and by +10 meV when stretched, so its dE/d ln V is 0.48 eV and its dE/dP is −3.7 meV per GPa.", "The integral of the spin density's size, which is 0.10 μB per atom, changes by −0.28% when squeezed and by +0.16% when stretched, so d ln m/d ln V is 0.11.", "A slope of under 1 eV in the volume is within the method's error, so even its sign is unsure.", "The remaining notes are on the crystal's structure and ground state.", "Without a U, the gap in r²SCAN of a compound with moments on an open d shell can be several times too narrow."]}, "run_times": {"this_property": ["r²SCAN relaxation in a fixed cell, 5 runs (28 atoms, 100 k-points, spin-polarised): from 23 s (2 steps) to 48 s (5 steps) on 16 vCPUs (AMD EPYC), summing to 2.9 min.", "r²SCAN single point with band energies, 3 runs (28 atoms, 100 k-points, spin-polarised): from 21 s (bands at 19 k-points) to 34 s (bands at 50 k-points) on 16 vCPUs (AMD EPYC), summing to 87 s.", "Together these used 70 vCPU-minutes."]}}